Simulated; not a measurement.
{"formula": "Ag25Bi3O18", "space_group": "P-3", "property": "point defect", "of": {"defect": "Bi vacancy", "site": ["Bi", "1b", 0, 0, 0.5]}, "method": {"name": "HSE06 supercell at one k-point, with the atoms held where r²SCAN left them after a search in PBEsol, and corrected for its size", "program": "VASP 6.6.1, with our DFT code for the band gap and the permittivities, and pydefect 0.10.1 for the correction", "known_error": "This sort of defect wasn't checked systematically, but donors' levels deeper than 0.1 eV were 0.3 eV from measured ones on average, and anion vacancies' 0.5 eV."}, "notes": ["VASP then ran HSE06 on three of the defect's structures and on the perfect cell, with the atoms held. Those are the states that were stable in r²SCAN or might become so, and the hybrid hasn't tested any other charge. The valence-band top is the perfect cell's highest level, moved by r²SCAN's step from its k-point to the true top, and the gap of 1.1 eV is HSE06's by our DFT code. These values leave out spin–orbit coupling, which hardly changes the ground state's gap.", "Each charge's spin was chosen at a k-point that splits degenerate levels, and in PBEsol unless another came close there, so a higher one may be the true one. Only the nearest neighbours are listed, so longer bonds may be left out.", "The remaining notes are on the crystal's structure and ground state.", "r²SCAN puts Cu's and Ag's filled d levels too high, so such a compound's gap is typically 0.8 to 1.5 eV too narrow, and can close."], "caution": "Some of these results are doubtful; see the notes after them.", "values": {"host_band_gap_eV": 1.1, "stable_charges": null, "transition_levels": [{"charges": "+1/-1", "above_valence_band_eV": null, "below_conduction_band_eV": null}, {"charges": "-1/-3", "above_valence_band_eV": null, "below_conduction_band_eV": null}]}, "structure": {"cell": {"a": 11.59, "c": 6.276}, "sites": [["Ag", "1a", 0, 0, 0], ["Ag", "3e", 0.5, 0, 0], ["Ag", "3f", 0.5, 0, 0.5], ["Ag", "6g", 0.0186, 0.2676, 0.1551], ["Ag", "6g", 0.0501, 0.7439, 0.3382], ["Ag", "6g", 0.234, 0.4831, 0.7465], ["Bi", "1b", 0, 0, 0.5], ["Bi", "2d", "1/3", "2/3", 0.2315], ["O", "6g", 0.0756, 0.1715, 0.7032], ["O", "6g", 0.1564, 0.4646, 0.0556], ["O", "6g", 0.1835, 0.6742, 0.4451]], "relaxed_in": "r²SCAN", "starting_structure": "a measured one from the Crystallography Open Database"}, "ground_state": {"method": "r²SCAN", "program": "our DFT code", "energy_above_hull_meV_per_atom": 0, "magnetic_order": "none"}, "notes_on_the_results": {"notes": ["Charges from +3 to −3 were calculated, in a supercell of 92 atoms whose images lie 11.6 Å apart. There, at one mean-value k-point, away from Γ, VASP relaxed 24 defect structures with PBEsol, and then, with r²SCAN, the best at each charge that the defect held. A relaxation stops, often at its first step in the second functional, once it is predicted to gain under 4 meV more in the first or 8 meV in the second, and that gain is counted. One that runs out of steps may have up to 50 meV left. The size correction (after Kumagai and Oba) uses a static permittivity taken as 14.0 to 14.9 by axis. In our DFT code's perturbation theory with r²SCAN a polar vibration is too near zero in frequency to fix the permittivity, and that vibration is taken as real and very soft. That functional gives this crystal a direct gap of only 0.43 eV, so the permittivity is a rough one, from a coarse k-mesh that avoids the points of high symmetry. Of two sites it is on the one that is lowest at a charge of +1, by 1.30 eV in PBEsol. Its other charges were started only there, and on another site its levels may differ.", "As the Fermi level rises through the gap, the defect's charge seems to go from +1 to −1, then −3. (+1/−1) isn't settled: at a charge of 0, not every starting structure settled in the search for a distortion that traps its electron. The charge of −1 may not be stable at all, since the state at a charge of 0 may lie lower. (−1/−3) isn't settled: at a charge of −2, its hole might trap itself in so polar a crystal, and no distortion that would trap it was calculated. The charge of −1 may not be stable at all, since the state at a charge of −2 may lie lower.", "Counting from the valence-band top, the study from r²SCAN's energies, in the same gap, has (+1/−1) unsettled at 0.86 eV.", "At a charge of +1, one O atom nearby moves 1.0 Å away from the site, and then has 4 Ag at 2.06 to 2.52 Å, while 7 other O atoms move 0.6 to 1.0 Å away from the site. At a charge of −1, with four unpaired electrons and 53% of the atoms' spin on one Ag and four O, its 6 nearest O (at first 2.15 Å away) move by 0.4 to 0.8 Å outwards. At a charge of −3, its 6 nearest O (at first 2.15 Å away) move by up to 0.8 Å outwards and 0.1 Å inwards.", "At a charge of −1 a carrier has a wide orbital, which in so small a cell gains up to 0.09 eV too much by exchange with itself, so it may be bound that much less.", "Not every starting structure settled in the search for a distortion that traps an electron at a charge of +1, so a lower state at a charge of 0 may have been missed.", "These further numbers aren't settled. By HSE06's own states, at +1, −1 and −3, (+1/−1) lies 0.35 eV below the conduction-band bottom, and (−1/−3) lies 0.30 eV below the conduction-band bottom. The energy of so spread a hole depends on the cell. At its one k-point, the perfect crystal's highest filled level lies 0.03 eV below the valence-band top, and the hole gains up to 0.09 eV by exchange with itself.", "The study in r²SCAN has these doubts, which the hybrid hasn't tested. Two or more of the vacancy's holes can bond the anions around it in many ways, and the search began from few of those. In our tests on cations' vacancies a wider one lowered some states by over 1 eV, and changed the stable charges of 25 of 38, mostly by adding a positive one low in the gap. So at the charges that hold that many holes the energy may be too high, and a stable charge or a level may be missing or wrong.", "In r²SCAN another spin lay about as low at a charge of −1. The hybrid wasn't run with that spin, so such a charge may be more stable than it seems here.", "The remaining notes are on the crystal's structure and ground state.", "The ground state's band edges weren't searched for again with spin–orbit coupling, so its gap with that may be too wide."]}, "run_times": {"this_property": ["Our DFT code, r²SCAN single point (46 atoms, 16 k-points): 36 s on 4 vCPUs (Intel Xeon 6975P-C).", "Our DFT code, HSE06 single point with band energies (46 atoms, 9 k-points, bands at 1 k-point): 2.6 min on 32 vCPUs (AMD EPYC).", "Our DFT code, r²SCAN single point with band energies (46 atoms, 36 k-points, bands at 4 k-points): 46 s on 4 vCPUs (AMD EPYC 9R45).", "Our DFT code, r²SCAN DFPT permittivity and Born charges with their ground state (46 atoms, 16 k-points): 35 min on 16 vCPUs (AMD EPYC).", "Our DFT code, r²SCAN DFPT Γ-point phonons with their ground state (46 atoms, 16 k-points): 11 h on 16 vCPUs (AMD EPYC).", "pydefect, finite-size charge corrections, 31 runs: 2 to 3 s each on 4 vCPUs, summing to 69 s.", "Its runs, timed or not, include those on the perfect crystal, and the semilocal search for the defect's structures."]}}